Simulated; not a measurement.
{"formula": "CaZnO2", "space_group": "Pna2_1", "property": "elastic stiffness", "method": {"name": "r²SCAN, from the stresses under strains of about 1% with the atoms relaxed, at 0 K", "program": "dft", "known_error": "In our tests of r²SCAN on semiconductors and insulators without moments, the bulk modulus was typically 6% from the measured one (167 crystals), and the shear modulus 4%, mostly too high (57)."}, "notes": ["The constants are the independent ones, in Voigt's notation, with x along a and y in the plane of a and b.", "The first three moduli are a polycrystal's, as Hill's means of Reuss's and Voigt's bounds, and they give the sound speeds and the Debye temperature. The hydrostatic bulk modulus is a single crystal's, in the limit of zero pressure. The minimum conductivity is Cahill's estimate of what vibrations alone would carry in the same solid fully disordered, at high temperature, and isn't the crystal's.", "An elastically stable crystal can still have unstable vibrations.", "The remaining notes are on the crystal's structure and ground state.", "The gap in r²SCAN is typically 20 to 30% too narrow, by our tests."], "caution": "Some of these results are doubtful; see the notes after them.", "values": {"bulk_modulus_GPa": 87.2, "shear_modulus_GPa": 20.1, "young_modulus_GPa": 55.9, "poisson_ratio": 0.39, "elastically_stable": true, "elastic_constants_GPa": {"C11": 145, "C12": 116, "C13": 85.3, "C22": 148, "C23": 98.3, "C33": 79.0, "C44": 45.3, "C55": 37.5, "C66": 25.9}, "density_g_per_cm3": 4.04, "hydrostatic_bulk_modulus_GPa": 66.5, "bulk_modulus_bounds_GPa": [66.5, 108], "shear_modulus_bounds_GPa": [13.6, 26.5], "universal_anisotropy_index": 5.4, "bulk_over_shear_modulus": 4.35, "young_moduli_along_x_y_z_GPa": [48.6, 23.2, 12.4], "linear_compressibilities_along_x_y_z_per_TPa": [0.41, -9.87, 24.5], "longitudinal_sound_speed_km_per_s": 5.31, "transverse_sound_speed_km_per_s": 2.23, "mean_sound_speed_km_per_s": 2.52, "debye_temperature_K": 310, "minimum_lattice_thermal_conductivity_W_per_m_K": 0.93}, "structure": {"cell": {"a": 6.136, "b": 7.158, "c": 5.151}, "sites": [["Ca", "4a", 0.1047, 0.1218, 0], ["Zn", "4a", 0.0729, 0.6293, 0.019], ["O", "4a", 0.047, 0.6073, 0.4016], ["O", "4a", 0.1031, 0.1405, 0.4508]], "relaxed_in": "r²SCAN", "starting_structure": "a calculated one from the Alexandria database"}, "ground_state": {"method": "r²SCAN", "program": "dft", "energy_above_hull_meV_per_atom": 91, "magnetic_order": "none"}, "notes_on_the_results": {"notes": ["The crystal is so anisotropic that its polycrystal's moduli are only a rough guide.", "The remaining notes are on the crystal's structure and ground state.", "Another structure of this formula, one built by analogy with a form of SrZnO₂, in space group Pnma, lies 57 meV per atom below the crystal."]}, "run_times": {"this_property": ["r²SCAN relaxation in a fixed cell for the elastic constants, 7 runs (16 atoms, 80 k-points): from 10 s (1 step) to 22 s (5 steps) on 16 vCPUs (AMD EPYC), summing to 2.0 min."]}}